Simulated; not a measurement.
{"property": "capture of carriers at a defect's level", "host": "cubic BN", "formula": "BN", "space_group": "F-43m", "defect": "an interstitial H", "symbol": "H_i", "level": "(0/-1)", "method": "Every value is calculated by DFT, and not measured, in our plane-wave PAW DFT code. Each is under its method's name: the screened hybrid HSE06; DD-r²SCAN, which is r²SCAN with a share of 1/ε∞ = 0.224 of unscreened exact exchange; the middle-range hybrid HISS; or plain r²SCAN, whose gap is too narrow. The cell has 216 sites, on r²SCAN's lattice, with one mean-value k-point and smooth cutoffs centred on 480 eV (HSE06 and HISS) and 510 eV (DD-r²SCAN and r²SCAN). Each charge's start came from a search of many sites, shapes and spins in r²SCAN and HSE06, on an earlier build. HSE06 relaxed those starts. To find two states that a downhill path joins, one charge's structure is then given the other charge and relaxed. Each method relaxed both states at those spins, and followed each along the line through the minima, with closed shells kept unpolarised. Lower electronic states were searched for at both minima's structures, and not at the other points. The points take a looser SCF tolerance than the default, which moved a test's energy by under 0.2 meV. Where the carrier leaves its orbital on the defect, the difference of the two curves is extended as a straight line. Levels have Kumagai and Oba's correction (Phys. Rev. B 89, 195205), and count from that method's own band edges. The ions beyond the cell are added, as a second vibration that a point charge displaces, to the relaxation energies, Huang–Rhys factors, light, barriers and cross-sections. Cross-sections follow Alkauskas, Yan and Van de Walle (Phys. Rev. B 90, 075202), on each method's anharmonic curves. All take HSE06's electron–phonon coupling with the bands within 26 meV of the edge, uncorrected for the cell's charge, and a point charge's Sommerfeld factor at HSE06's harmonic mean mass. That analysis is by our own code. There is no spin–orbit coupling, dispersion term, vibrational entropy or narrowing of the gap by vibrations.", "lab_check": {"result": "This kind missed most of the marks that were set before it was compared with measurements. Only its levels passed. The figures are HSE06's, mostly for Si, Ge and GaN, and no gate oxide or silicon nitride was checked.", "levels": "Passed in HSE06 and DD-r²SCAN, and missed in the other two. 55 of 57 were found, and missed by 0.13 eV on average (10% of the gap), and by up to 0.67. DD-r²SCAN's missed by 0.13, HISS's by 0.18 and r²SCAN's by 0.28. Differences within a host missed by 0.14 eV, which is 90% of their mean size, though those over 0.2 eV had the right sign in 93% of pairs. The only three in oxides (Ga₂O₃ and ZnO) were all about 0.4 eV too shallow (34 to 71% of their depth). HSE06's gaps of GaN and AlN are 8% too narrow, and the other hybrids' 5 to 16% too wide. Oxides' gaps may be further off.", "relaxation_energies": "Missed. 20 were too large by 0.17 eV on average (53% of the measured mean), as an offset and not a factor, and the other hybrids' were larger still. In GaN about 0.07 eV of that comes from how the measured ones are defined. Changes within a host were good to 28%, and those over 0.1 eV had the right sign in 96% of pairs. Ten phonon energies were 37% too low, largely as they leave out the ions beyond the cell.", "light": "Missed. All 16 energies were too low, by 0.45 eV on average (17%; DD-r²SCAN's missed by 12% and HISS's by 11%) and by up to 1.3 in ZnO, though changes over 0.2 eV within a host all had the right sign. Ten widths in GaN were within 11% on average, but their order was unreliable.", "cross_sections": "Missed badly. 30 of 44 got a value. The 16 that release under three times their relaxation energy were off by a median factor of 10, and by up to 10⁵. The other 14 were off by a median factor of about 6,000, and by up to 10¹⁰ or more, nearly all too low, as were all 7 at attractive centres.", "barriers": "Missed. The cross-sections' own had a value for only 11, which missed by 0.02 eV on average, or as much as their size. Of the 16 classical barriers on the curves, 8 were under 0.1 eV, and the rest were 0.12 to 2.3 eV. So a high barrier or a small cross-section here doesn't show that the real capture is slow."}, "known_error": "A random sample, of 69 levels of 25 defects, was repeated in HSE06 in a cell about twice as large, at one k-point. In gaps over 2 eV the levels moved by 0.3% of the gap on average, the relaxation energies by 1.5% of their mean and the barriers by 5% of theirs. In narrower gaps those were 1.3%, 7% and 27%, the last mostly in a few cases. Cross-sections typically moved under twofold, but at worst by over 10⁵ (in Ge). By the later, fuller set of those repeats, about one in nine distances between the minima, and one in seven Huang–Rhys factors, moved by 10% or more. Searching 26 crossings in all coordinates changed their barriers by about 20% of their mean, and lowered 5 by over 0.1 eV. In a small cell, VASP's HSE06 repeated 172 sums of the two relaxation energies to 0.3% of their mean in the wider gaps, and to 0.5% in the narrower. In one more it ended in another electronic state, and was 55% higher. A barrier that rests on an extended curve is rough. Searching 61 defects again, with three times the random moves, found a lower state at 7 of their 183 stable charges (4%).", "definitions": "Q is the mass-weighted distance along the straight line from the higher charge's minimum (x = 0) to the lower's (x = 1). A charge's relaxation energy is its energy at the other's structure above its own minimum. Its phonon energy is from the cell's curvature along Q about that minimum, and its Huang–Rhys factor counts the phonons in its relaxation. A barrier on the curves is the least classical energy at which the two states meet, with the carrier at its band's edge. Tunnelling or a crossing off the line can make a real activation energy far lower, and a repulsive centre's field adds to it. Marcus's is (released − λ)²/4λ, for the mean relaxation energy λ, where the two are within twofold. A capture is inverted if it releases more than the final charge's relaxation energy. Light's energies are vertical ones, between the level and that band's edge. They're given where they lie in the gap and both charges keep the carrier on the defect, and don't show that it glows. A width is at half height, for a Gaussian. It takes one vibration along the line for all those in the cell, and so is narrower than they would give wherever soft and stiff ones both take part. A cross-section is for direct capture by many phonons alone, into one final structure, and is the coefficient over √(3kT/m), with the density-of-states mass. It leaves out capture through excited or hydrogen-like states, other vibrations, Auger capture and light, so a real one can be far larger. The carrier is taken to be in its band, though many oxides trap holes by themselves. A host's atom between the sites, with an empty site beside it, has sometimes just swung aside by about 1 Å, with its bonds whole. A small v is a vacancy.", "band_gap_eV": {"HSE06": 5.79, "DD-r²SCAN": 6.68, "HISS": 6.65, "r²SCAN": 5.0}, "level_above_valence_band_eV": {"HSE06": 5.21, "DD-r²SCAN": 5.69, "HISS": 5.7, "r²SCAN": 4.65}, "distance_between_the_minima_u½Å": {"HSE06": 0.88, "DD-r²SCAN": 0.89, "HISS": 0.89, "r²SCAN": 0.85}, "longest_move_of_an_atom_Å": {"HSE06": 0.17, "DD-r²SCAN": 0.17, "HISS": 0.17, "r²SCAN": 0.15}, "part_of_each_relaxation_energy_from_ions_beyond_the_cell_eV": 0.15, "states": [{"charge": 0, "net_spin_μB": 1, "structure_in_HSE06": "One H lies between the sites, with 1 N at 1.06 Å and 1 B at 1.29 Å. Of the host's other atoms, these have drawn apart: B–N from 1.56 to 2.35 Å.", "relaxation_energy_eV": {"HSE06": 1.13, "DD-r²SCAN": 1.2, "HISS": 1.29, "r²SCAN": 1.04}, "phonon_energy_meV": {"HSE06": 118, "DD-r²SCAN": 120, "HISS": 123, "r²SCAN": 118}, "Huang_Rhys_factor": {"HSE06": 9.2, "DD-r²SCAN": 9.6, "HISS": 10.0, "r²SCAN": 8.4}}, {"charge": -1, "net_spin_μB": 0, "structure_in_HSE06": "One H lies between the sites, with 1 B at 1.08 Å. Of the host's other atoms, these have drawn apart: B–N from 1.56 to 2.46 Å.", "relaxation_energy_eV": {"HSE06": 0.82, "DD-r²SCAN": 1.0, "HISS": 1.16, "r²SCAN": 0.72}, "phonon_energy_meV": {"HSE06": 119, "DD-r²SCAN": 127, "HISS": 133, "r²SCAN": 114}, "Huang_Rhys_factor": {"HSE06": 6.6, "DD-r²SCAN": 7.7, "HISS": 8.5, "r²SCAN": 6.0}}], "electron_capture": {"reaction": "H_i(0) + e⁻ → H_i(-1)", "centre": "neutral", "energy_released_eV": {"HSE06": 0.58, "DD-r²SCAN": 0.99, "HISS": 0.95, "r²SCAN": 0.35}, "barrier_on_the_curves_eV": {"HSE06": 0.04, "DD-r²SCAN": 0.0, "HISS": 0.02, "r²SCAN": 0.08}, "Marcus's_barrier_eV": {"HSE06": 0.04, "DD-r²SCAN": 0.0, "HISS": 0.01, "r²SCAN": 0.08}, "absorbed_light_that_frees_the_carrier_eV": {"HSE06": 1.71, "DD-r²SCAN": 2.19, "HISS": 2.24, "r²SCAN": 1.39}, "direct_multiphonon_cross_section_at_300_K_cm²": {"HSE06": 6.6e-14, "DD-r²SCAN": 1e-13, "HISS": 6.9e-14, "r²SCAN": 2e-14}, "its_range_among_the_hybrids_in_decades": 0.2, "in_HSE06": {"coupling_eV_per_u½Å": 0.35, "coupling_taken_at": "H_i(-1)", "Sommerfeld_factor_at_300_K": 1.0, "coefficient_at_300_K_cm³_per_s": 1.2e-06, "cross_section_cm²": {"150 K": 9.4e-14, "450 K": 5.3e-14}, "its_activation_energy_near_300_K_eV": -0.01}}, "hole_capture": {"reaction": "H_i(-1) + h⁺ → H_i(0)", "centre": "attractive", "energy_released_eV": {"HSE06": 5.21, "DD-r²SCAN": 5.69, "HISS": 5.7, "r²SCAN": 4.65}, "barrier_on_the_curves_eV": {"HSE06": "over 2.5", "DD-r²SCAN": "over 2.5", "HISS": "over 2.5", "r²SCAN": "over 2.5"}, "Marcus's_barrier_eV": {"HSE06": "over 2.5", "DD-r²SCAN": "over 2.5", "HISS": "over 2.5", "r²SCAN": "over 2.5"}, "emitted_light_eV": {"HSE06": 4.08, "DD-r²SCAN": 4.49, "HISS": 4.42, "r²SCAN": 3.61}, "its_width_at_0_K_eV": {"HSE06": 0.8, "DD-r²SCAN": 0.83, "HISS": 0.85, "r²SCAN": 0.78}, "doubts_on_the_cross_section": "In HSE06 the capture releases over three times its relaxation energy, where one vibration gives far too little, and other routes usually take over. An attractive centre often captures much faster through its hydrogen-like states.", "direct_multiphonon_cross_section_at_300_K_cm²": {"HSE06": "under 1e-24", "DD-r²SCAN": "under 1e-24", "HISS": "under 1e-24", "r²SCAN": "under 1e-24"}, "in_HSE06": {"coupling_eV_per_u½Å": 0.3, "coupling_taken_at": "H_i(-1)", "Sommerfeld_factor_at_300_K": 16.0}}, "agreement_between_methods": {"the_level_lies": {"in the gap's upper half": "HSE06, DD-r²SCAN, HISS and r²SCAN"}, "the_lower_barrier_on_the_curves_is": {"the electron's": "HSE06, DD-r²SCAN, HISS and r²SCAN"}, "the_electron's_capture_is": {"not inverted": "HSE06, DD-r²SCAN, HISS and r²SCAN"}, "the_hole's_capture_is": {"inverted": "HSE06, DD-r²SCAN, HISS and r²SCAN"}, "range_of_λ_among_the_hybrids_as_percent_of_its_mean": 22}, "atoms_in_HSE06": {"orbital_that_takes_the_carrier": "By Löwdin's projections at x = 0.5 and one k-point, which can make like atoms differ, it has 39% on B1 (mostly p), 28% on N1 (mostly p) and 5% on H1 (mostly s), and 3% on the half of the atoms that is furthest from the defect.", "bonds_and_near_distances_that_change_most_Å_from_0_to_-1": ["N1–H1 1.060 → 1.382", "B1–H1 1.292 → 1.082", "N1–B1 2.35 → 2.46", "B4–N1 1.517 → 1.451", "B3–N1 1.517 → 1.451", "N1–B2 1.518 → 1.454", "N2–B5 1.540 → 1.504"], "columns": "atom | place at x = 0, in Å from the defect's middle | move to x = 1, in Å | moments at x = 0 and 1, in μB | Bader charges likewise", "nearest_atoms": ["H1 | 0.00 0.00 0.00 | -0.08 -0.08 -0.10 | 0.08 0.00 | 0.19 -0.46", "N1 | 0.61 0.61 0.61 | 0.09 0.09 0.10 | 0.18 0.00 | -1.93 -2.23", "B1 | -0.75 -0.75 -0.75 | 0.03 0.03 0.03 | 0.32 0.00 | 1.77 1.91", "B2 | 1.38 1.38 -0.44 | -0.01 -0.01 0.05 | 0.01 0.00 | 2.25 2.25", "B3 | 1.38 -0.44 1.38 | -0.01 0.05 -0.01 | 0.01 0.00 | 2.25 2.25", "B4 | -0.44 1.38 1.38 | 0.05 -0.01 -0.01 | 0.01 0.00 | 2.25 2.25", "N2 | 0.41 -1.44 -1.44 | -0.01 -0.03 -0.03 | 0.04 0.00 | -2.26 -2.25", "B5 | -0.49 -2.32 -2.32 | 0.00 -0.01 -0.01 | 0.02 0.00 | 2.24 2.25"]}, "curves_in_HSE06": {"columns": "x | Q in u½Å | the cell's energy in eV above its own minimum, of H_i(0) | of H_i(-1). Brackets mark a point that the curve leaves out, as one charge's electrons are changing their state there or before it, and a dash one that wasn't obtained.", "points": ["-0.93 | -0.82 | 2.673 | (3.704)", "-0.76 | -0.67 | 1.466 | (2.478)", "-0.56 | -0.50 | 0.660 | (1.636)", "-0.37 | -0.33 | 0.235 | 1.149", "0.00 | 0.00 | 0.000 | 0.673", "0.25 | 0.22 | 0.068 | 0.452", "0.50 | 0.44 | 0.250 | 0.243", "0.75 | 0.66 | 0.546 | 0.072", "1.00 | 0.88 | 0.976 | 0.000", "1.36 | 1.21 | 1.901 | 0.208", "1.60 | 1.42 | 2.747 | 0.629", "1.86 | 1.65 | 3.958 | 1.429", "2.12 | 1.88 | 5.501 | 2.633"]}, "host_crystal": {"primitive_cell_Å": ["1.8049 -1.8049 0.0000", "-1.8049 0.0000 -1.8049", "1.8049 1.8049 0.0000"], "supercell_matrix": [[-3, 0, 3], [-3, 0, -3], [-3, -6, -3]], "nearest_image_Å": 10.8, "means_over_directions_in_r²SCAN": {"optical_permittivity": 4.46, "static_permittivity": 6.93, "mean_longitudinal_optical_phonon_meV": 161}, "masses_of_one_band_and_valley_in_HSE06": {"electron": {"density_of_states": 0.41, "harmonic_mean": 0.37}, "hole": {"density_of_states": 1.0, "harmonic_mean": 0.49}}}, "notes_on_the_results": {"notes_with_values_in_HSE06_unless_they_name_another_method": ["This H_i(-1) lies 1.24 eV above the lowest that was found at that charge, and so is metastable. The level between the two charges' lowest states is at 3.96 eV from the valence band's edge."]}, "run_times": ["HSE06 relaxation and search for lower electronic states in our DFT code, 4 runs (217 atoms): 16 to 19 s each on one H100.", "HSE06 in our DFT code: both charges' relaxations, the points of both curves, and the searches for lower electronic states (217 atoms): 125 s on one H100.", "HSE06 relaxation of the perfect supercell, and band edges in the primitive cell, in our DFT code (216 atoms): 10 s on one H100.", "HSE06 electron–phonon couplings with the band edges in our DFT code (217 atoms): 109 s on one H100.", "DD-r²SCAN in our DFT code: both charges' relaxations, the points of both curves, and the searches for lower electronic states (217 atoms): 144 s on one H100.", "DD-r²SCAN relaxation of the perfect supercell, and band edges in the primitive cell, in our DFT code (216 atoms): 12 s on one H100.", "HISS in our DFT code: both charges' relaxations, the points of both curves, and the searches for lower electronic states (217 atoms): 251 s on one H100.", "HISS relaxation of the perfect supercell, and band edges in the primitive cell, in our DFT code (216 atoms): 22 s on one H100.", "r²SCAN in our DFT code: both charges' relaxations, the points of both curves, and the searches for lower electronic states (217 atoms): 468 s on 32 vCPUs (AMD EPYC 9755).", "r²SCAN relaxation of the perfect supercell, and band edges in the primitive cell, in our DFT code (216 atoms): 12 s on 32 vCPUs (AMD EPYC 9755)."]}